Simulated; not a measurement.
{"formula": "HgCdTeSe", "space_group": "R3m", "property": "point defect", "of": {"defect": "Cd vacancy"}, "method": {"name": "HSE06 supercell at one k-point, with the atoms held where r²SCAN+rVV10 left them after a search in PBEsol, and corrected for its size", "program": "VASP 6.6.1, with our DFT code for the band gap and the permittivities, and pydefect 0.10.1 for the correction", "known_error": "This sort of defect wasn't checked systematically, but donors' levels deeper than 0.1 eV were 0.3 eV from measured ones on average, and anion vacancies' 0.5 eV; those tests had no host whose gap r²SCAN closes."}, "notes": ["A shallow level's depth isn't the hybrid's own, since the model takes its mass and permittivity from the study in r²SCAN."], "caution": "Some of these results are doubtful; see the notes after them.", "structure": {"cell": {"a": 4.474, "c": 21.856}, "sites": [["Hg", "3a", 0, 0, 0], ["Cd", "3a", 0, 0, 0.4892], ["Te", "3a", 0, 0, 0.6189], ["Se", "3a", 0, 0, 0.122]], "relaxed_in": "r²SCAN+rVV10", "starting_structure": "a calculated one from the Alexandria database"}, "values": {"host_band_gap_eV": 0.4, "stable_charges": [2, -1, -2], "further_charges_may_be_stable": true, "transition_levels": [{"charges": "+2/-1", "above_valence_band_eV": 0.08, "below_conduction_band_eV": 0.32}, {"charges": "-1/-2", "above_valence_band_eV": 0.1, "below_conduction_band_eV": 0.3, "kind": "shallow acceptor"}]}, "ground_state": {"method": "r²SCAN+rVV10", "program": "our DFT code", "energy_above_hull_meV_per_atom": 41, "magnetic_order": "none"}, "notes_on_the_results": {"notes": ["Charges from +4 to −2 were calculated, in a supercell of 48 atoms whose images lie 11.8 Å apart. There, at one mean-value k-point, away from Γ, VASP relaxed 27 defect structures with PBEsol, and then, with r²SCAN+rVV10, the best at each charge that the defect held. A relaxation stops, often at its first step in the second functional, once it is predicted to gain under 4 meV more in the first or 8 meV in the second, and that gain is counted. One that runs out of steps may have up to 50 meV left. The size correction (after Kumagai and Oba) uses a static permittivity of 13.4 to 15.1 by axis, from our DFT code's perturbation theory with r²SCAN. That functional gives this crystal next to no gap, so the permittivity is a rough one, from a coarse k-mesh that avoids the points of high symmetry.", "VASP then ran HSE06 on four of the defect's structures and on the perfect cell, with the atoms held. Those are the states that were stable in r²SCAN or might become so, and the hybrid hasn't tested any other charge. The valence-band top is the perfect cell's highest level, moved by r²SCAN's step from its k-point to the true top, and the gap of 0.4 eV is HSE06's by our DFT code. Spin–orbit coupling is left out, and may narrow that gap by up to a few tenths of an eV.", "As the Fermi level rises through the gap, the defect's charge goes from +2 to −1, then −2. (+2/−1) lies 0.08 eV above the valence-band top and 0.32 eV below the conduction-band bottom. It takes more than one electron at once (negative U), and there the charge +1 lies at most 0.16 eV higher (as −1 with free holes) and 0 lies 0.02 eV higher. (−1/−2) is shallow: no deeper state of its hole was found, and a hydrogen-like model with a calculated band mass of 0.4 free-electron masses binds it by roughly 0.1 eV.", "Counting from the valence-band top, the study from r²SCAN+rVV10's energies, in the same gap, has (0/−1) shallow, about 0.026 eV from the valence-band top by a hydrogen-like model; (−1/−2) shallow, about 0.1 eV from the valence-band top by a hydrogen-like model.", "At a charge of −2, its 3 nearest Se (at first 2.69 Å away) move about 0.15 Å inwards, and its nearest Te (at first 2.83 Å away) moves about 0.4 Å inwards. At a charge of +2, one Te atom nearby moves 3.4 Å, into the empty site, and then has 3 Se at 2.76 to 2.83 Å.", "In HSE06 some of the charge is in a band at a charge of −1, so that state is left out.", "At a charge of 0 or above, the vacancy's holes can bond the anions around it in many ways. So further starting structures brought those anions together, or moved one towards the empty site. The most promising new structures, if any, were also relaxed in r²SCAN+rVV10, and count where it finds them clearly lower. A still lower one isn't ruled out. That near the valence-band top, and at so high a charge, (+2/−1) may not lie in the gap at all, given the error of the correction for the cell's size.", "These further numbers aren't settled. A state at a charge of −1 isn't counted, since some of the charge is in a band. If it is counted, then by HSE06's own states, at +2, 0, −1 and −2, (+2/−1) lies 0.06 eV above the valence-band top, and (−1/−2) lies 0.16 eV above the valence-band top. The energy of so spread a hole depends on the cell. At its one k-point, the perfect crystal's highest filled level lies 0.23 eV below the valence-band top, and the hole gains up to 0.09 eV by exchange with itself.", "At a charge of +2 it has in effect become Te on Cd's site beside a vacancy of Te. No barrier to that change was calculated, so a plain vacancy may persist, with other levels. With so narrow a gap in r²SCAN the bands are far from parabolic, so the band mass is rough, and so is a shallow level's depth. Only the nearest neighbours are listed, so longer bonds may be left out.", "In r²SCAN+rVV10 the crystal's bands meet or nearly do, so its step to the valence-band top is rough.", "The remaining notes are on the crystal's structure and ground state.", "The ground state's bands, in r²SCAN+rVV10, touch or overlap only slightly, and that functional can close a real gap."]}, "run_times": {"this_property": ["Our DFT code, r²SCAN single point, 2 runs (4 atoms): 7 s (108 k-points) and 29 s (1,728 k-points) on 4 vCPUs (AMD EPYC).", "Our DFT code, r²SCAN single point with band energies, 2 runs (4 atoms, 392 k-points): 11 s (bands at 3 k-points) and 26 s (bands at 180 k-points) on 4 vCPUs (AMD EPYC).", "Our DFT code, r²SCAN single point with band energies (4 atoms, 392 k-points, bands at 663 k-points): 16 s on 16 vCPUs (AMD EPYC).", "Our DFT code, HSE06 single point (4 atoms, 108 k-points): 21 s on 16 vCPUs (AMD EPYC).", "Our DFT code, HSE06 single point with band energies (4 atoms, 108 k-points, bands at 3 k-points): 17 s on 16 vCPUs (Intel Xeon 6975P-C).", "Our DFT code, r²SCAN single point with band energies (4 atoms, 196 k-points, bands at 4 k-points): 5 s on 4 vCPUs (Intel Xeon 6975P-C).", "Our DFT code, r²SCAN DFPT permittivity and Born charges with their ground state (4 atoms, 64 k-points): 6.3 min on 4 vCPUs (Intel Xeon Platinum 8124M).", "Our DFT code, r²SCAN DFPT Γ-point phonons with their ground state (4 atoms, 64 k-points): 31 s on one H100 GPU.", "pydefect, finite-size charge corrections, 28 runs: 2 to 4 s each on 4 vCPUs, summing to 77 s.", "Its runs, timed or not, include those on the perfect crystal, and the semilocal search for the defect's structures."]}}